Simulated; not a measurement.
{"formula": "BaCa2Zn2Sn2", "space_group": "R-3m", "property": "optical response and colour of a metal", "method": {"name": "r²SCAN", "program": "dft", "known_error": "In our tests on 21 metals, its reflectance near 633 nm missed the measured one by 4 percentage points in the median, but by 19 to 28 in copper, TiN and AuAl₂, and in an earlier test by 38 in VN."}, "notes": ["The spectrum is that of independent particles, without local fields or spin–orbit coupling. The free electrons' damping isn't calculated, but taken as 0.1 eV. The transitions between bands are smeared by 0.1 eV, and their lifetimes, which would smooth peaks and dips, are left out.", "A reflectance is a flat surface's at normal incidence, and the colour is that of its mirror reflection in daylight. They and ε are means over polarisations. The film is free-standing and has that mean ε, and the sunlight is AM1.5G. The sphere is far smaller than the wavelength, and a value for a range is a mean over photon energy."], "caution": "Some of these results are doubtful; see the notes after them.", "structure": {"cell": {"a": 4.881, "c": 28.927}, "sites": [["Ba", "3a", 0, 0, 0], ["Ca", "6c", 0, 0, 0.1376], ["Zn", "6c", 0, 0, 0.4462], ["Sn", "6c", 0, 0, 0.2521]], "relaxed_in": "r²SCAN", "starting_structure": "a calculated one from the Alexandria database"}, "values": {"unscreened_plasma_energy_of_free_electrons_eV": null, "polarisation_of_plasmon_and_onset": "none, as they are those of the mean ε", "lowest_plasmon_eV": null, "interband_onset_eV": 0.42, "reflectance_percent": {"450 nm": 58, "550 nm": 54, "633 nm": 52, "650 nm": 51}, "permittivity_at_633_nm": {"ε1": 14, "ε2": 25}, "interband_ε2": {"0.5 eV": 1.8, "0.75 eV": 5.9, "1 eV": 12, "1.25 eV": 19, "1.5 eV": 17, "2 eV": 25, "3 eV": 17, "5 eV": 4.5}, "colour_CIELAB": {"L*": 78, "a*": -1, "b*": -4, "C*": 4}, "sunlight_absorbed_by_an_opaque_piece_percent": 49, "daylight_through_a_10_nm_film_percent": 17, "width_of_hyperbolic_range_eV": 0.0, "absorption_of_a_small_sphere_in_water_um2_per_um3": {"400 to 700 nm": 11, "700 to 1350 nm": 3.0}, "mean_interband_ε2_from_800_to_2500_nm": 12}, "ground_state": {"method": "r²SCAN", "program": "dft", "energy_above_hull_meV_per_atom": 99, "magnetic_order": "none"}, "notes_on_the_results": {"notes": ["In this method it is a semimetal, whose few free carriers depend on how the Fermi level is smeared. Their plasma energy comes out about 1.4 eV (1.4 across c and 1.3 along c), which is too rough to count as a value, and the plasmon gets none either.", "Up to 8 eV, the mean ε₂ of the transitions between bands has local peaks of 26 at 2.2 eV and 6.6 at 5.2 eV. It first reaches 1 at 0.42 eV.", "At 633 nm, by axis, ε is 16 + 30i across c and 8.9 + 16i along c. Depending on the polarisation, it reflects 55% across c and 44% along c, a contrast of 11 points.", "Between 0.5 and 5 eV, a small sphere of it in water absorbs with its most prominent peak at 4.88 eV, where its cross-section for each volume is 111 μm² per μm³ and ε is −2.7 + 3.6i for the polarisation that absorbs most. The sphere's plasmon needs ε₁ near −3.5 and a small ε₂.", "From 4.42 eV to 5.17 eV, ε₁ is negative for one polarisation and positive for another, and that is the widest of several such stretches. But to count as hyperbolic it has to be larger in size than ε₂ in both, and no such range is 0.05 eV wide. Within that stretch it comes nearest at 5.00 eV, where ε is −2.2 + 3.5i across c and 2.7 + 6.4i along c."]}, "run_times": {"this_property": ["r²SCAN single point with independent-particle optics (7 atoms, 392 k-points, 112 bands, k·p interpolation between the k-points): 63 s on 4 vCPUs (AMD EPYC)."]}}